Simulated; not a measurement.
{"formula": "CaBiF6", "space_group": "R-3", "property": "refractive index and optical absorption", "method": {"name": "r²SCAN by independent particles, moved to HSE06's gap, without excitons, local fields, phonons or spin–orbit coupling", "program": "dft", "known_error": "We have no test on magnets, and in our tests on 54 other crystals with direct gaps over 1.2 eV, it missed the refractive index measured below the gap by 3% on average."}, "notes": ["The onsets share the error of HSE06's gap. We have no test on such magnets, and in our tests on 44 magnetic insulators of 3d metals HSE06 missed the measured gap by 0.7 eV on average.", "The remaining notes are on the crystal's structure and ground state.", "r²SCAN can choose the wrong magnetic order, or give one to a crystal that really has none."], "caution": "Some of these results are doubtful; see the notes after them.", "structure": {"cell": {"a": 5.602, "c": 15.62}, "sites": [["Ca", "3a", 0, 0, 0], ["Bi", "3b", 0, 0, 0.5], ["F", "18f", 0.0092, 0.3774, 0.247]], "relaxed_in": "r²SCAN", "starting_structure": "a calculated one from the Materials Project"}, "values": {"refractive_index_at_long_wavelengths": 1.63, "electronic_permittivity": 2.65, "refractive_index_at_589_nm": 1.45, "refractive_index_at_589_nm_by_polarisation": {"across c": 1.46, "along c": 1.42}, "birefringence_at_long_wavelengths": 0.038, "birefringence_at_589_nm": 0.044, "abbe_number": null, "onset_of_direct_absorption_at_1_per_μm_eV": 1.63, "onset_above_band_gap_eV": 0.08, "onset_of_direct_absorption_at_10_per_μm_eV": 1.63, "direct_absorption_at_589_nm_per_μm": 0, "efficiency_of_an_ideal_solar_cell_0.5_μm_thick_by_direct_absorption_percent": 4.3}, "ground_state": {"method": "r²SCAN", "program": "dft", "energy_above_hull_meV_per_atom": 90, "magnetic_order": "antiferromagnetic"}, "notes_on_the_results": {"notes": ["Every transition is moved up by 0.91 eV, which makes the least direct gap 1.63 eV, as in HSE06. The band gap in HSE06 is 1.54 eV, and without phonons nothing is absorbed between the two.", "The transition across r²SCAN's least direct gap is weak: its Kane energy 2|p|²/m is 0.11 eV, as a mean over polarisations (0.00 across c and 0.32 along c). No transition at that point up to 3.0 eV higher has a mean Kane energy of 1 eV.", "Up to 9 eV, the mean ε₂, smoothed by 0.1 eV, has 5 peaks, of which the lowest in energy and the most prominent are 2.5 at 1.6 eV, 1.8 at 4.3 eV, 7.1 at 6.3 eV and 1.8 at 8.2 eV.", "The mean index rises by 0.2505 from 656 to 486 nm, for an Abbe number of 1.8, which doesn't count, since the crystal absorbs at or near those wavelengths.", "The mean indices, the absorption, its onsets and the efficiency are from n and k averaged over the three principal polarisations, whose permittivities are the eigenvalues of the complex tensor. The electronic permittivity is the mean of those eigenvalues in the static limit, and so needn't be the mean index squared.", "Sunlight (AM1.5G) offers 27.5 mA/cm² above the band gap of 1.54 eV, of which a film 500 nm thick on a mirror, with no reflection at its front, absorbs 3.9 by direct transitions. With only the radiative loss of a perfect absorber with that gap, a film's efficiency would be 4.3%. That is as uncertain as the absorption near the edge.", "At photon energies where a polarisation has a negative ε₁ and an ε₂ under 0.05, it reflects light and hardly absorbs it, so its k counts as zero in the absorption, the onsets and the efficiency.", "The shift exceeds the gap that it corrects, so the strength of the absorption near the edge is uncertain. Where that absorption is strong, the index is uncertain too, even at long wavelengths. In a magnet one shift for all transitions is crude, and those within an ion's own shell, which colour many such crystals, are missing. If p, d or f levels of Bi form a band edge, spin–orbit coupling mixes them, which can brighten a weak or forbidden transition, though not one that parity forbids.", "The remaining notes are on the crystal's structure and ground state.", "Each spin is spread over several atoms or lies between them. The spin density's absolute value adds up to 1.09 μB per formula unit, and the moments within atomic spheres, without their signs, to 0.85. The state that counts as parallel spins has a net moment of 1.00 μB per formula unit.", "Where a spin is spread over several atoms, as here, the gap in r²SCAN was typically about half of HSE06's in our tests.", "By the formula's charges, its Bi has a partly filled s shell, so in the real crystal those ions may split into two valences, and have no moments. In our tests the lowest forms of BaBiO₃, SrBiO₃ and BiO₂ had two Bi sites and no moments."]}, "run_times": {"this_property": ["HSE06 single point with band energies (16 atoms, 32 k-points, bands at 3 k-points, spin-polarised): 35 s on 16 vCPUs (Intel Xeon).", "r²SCAN single point with independent-particle optics, 2 runs (16 atoms, 196 k-points, spin-polarised): 1.8 min (1 k-point for the optics, 32 empty bands) and 41 min (67 empty bands, k·p interpolation between the k-points) on 4 vCPUs (Intel Xeon).", "Together these used 3.0 vCPU-hours."]}}